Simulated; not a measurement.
{"molecule": "Sn(tBu)(NMe2)", "what": "The cross section and rate for the ionisation of (tert-butyl)(dimethylamido)tin by electrons, with its polarisability, in the gas", "formula": "C6H15NSn", "ligands": {"tBu": "tert-butyl", "NMe2": "dimethylamido"}, "about": "Each species is calculated as one molecule in vacuum, in its lowest form found. Molecules are chosen to fill series, and some have never been made.", "series": ["The ions of Sn(NMe2)X, in the gas", "The ions of Sn(tBu)(NMe2)ₙ, in the gas"], "method": {"structure": "The lowest form found of the neutral, a singlet, from starts that the learned potential OrbMol-v2 proposed. It was relaxed in ωB97X-D3(BJ), in PySCF.", "cross_section": "The binary-encounter-Bethe (BEB) model of Kim and Rudd (Phys. Rev. A 50, 3954), a formula with no fitted constant, on the binding and kinetic energies of Hartree–Fock orbitals from PySCF 2.15.1. Those are in def2-TZVP. The level with the largest share (94%) of the orbital that ωB97X-D3(BJ)'s ion lacks is moved to ωB97M-V's vertical ionisation energy, as is any that lies above that, and the others keep Hartree–Fock's energies, which are often too deep. The rates depend strongly on those levels, so they're rougher than the peak. It's the total over all the ions that a collision gives, but leaves out excitation followed by autoionisation. Orbitals of like energies are listed together. Atoms beyond Ne have that basis uncontracted, and SBKJC core potentials, after Huo and Kim (Chem. Phys. Lett. 319, 576). Ionisation from those cores is left out.", "on_G₀W₀'s_levels": "The same sum, on ωB97X-D3(BJ)'s orbitals in that basis, with their binding energies from PySCF's G₀W₀ (density-fitted, by analytic continuation), and with no level moved. Each estimates a band of the photoelectron spectrum, without spin–orbit coupling, though beyond about 20 eV a real band often breaks up into satellites. Levels that DFT puts deeper than 40 eV only keep DFT's energies, and are marked so. A level's make-up is Löwdin's, in the free atoms' orbitals.", "dipole_and_polarisability": "ωB97M-V without its VV10 term, in PySCF, with all electrons in x2c-TZVPPall and diffuse functions. The polarisability is the electronic part alone, from the dipole in small static fields."}, "checks_against_measurements": ["On 13 measured peak cross sections of main-group molecules (etchants, CO2 and halides of Si, Ga, Ge and Sn), BEB on Hartree–Fock's levels is off by a mean of 1.54 Å² (20.6%), and it misses the limits that were set beforehand (20% in values, 50% in their differences, and 85% of those with the right sign). Its mean signed error is -9.8%, and its largest is 3.71 Å². Its differences between related molecules are 38% off, and 10 of the 11 that are clearly not zero have the right sign. On those 13, BEB on G₀W₀'s levels is off by 22.7%, and misses the limits too. On 7 more (alcohols, oxides of nitrogen and C2H2), which are too few to judge, the two are off by 12.5% and 20.6%, or 16.1% and 19.5% with a rough value for SiMe4.", "The rates, and the cross sections away from the peak, aren't checked.", "On 240 measured photoelectron bands up to 20 eV, of 50 small closed-shell molecules with no metal (matched in order), G₀W₀ is off by a mean of 0.24 eV (1.6%) and at most 1.0 eV, which passes the limit of 3% that was set beforehand. On 58 measured first bands of closed shells, many with heavy atoms, G₀W₀ is off by a mean of 0.15 eV (1.3%) and at most 0.5 eV, which passes the limit of 3% that was set beforehand. Radicals' aren't checked.", "On 16 measured polarisabilities (of hydrides, halides, three metallocenes and OsO4), ωB97M-V is off by a mean of 0.31 Å³ (3.6%), which passes the limit of 6% that was set beforehand, as do its trends. It had no case like this one, so this counts as unchecked."], "vertical_ionisation_energy_eV": {"ωB97M-V": 7.45, "PBE0-D3(BJ)": 7.27, "r²SCAN-D4": 7.18, "B2GP-PLYP-D3(BJ)": 7.36}, "Hartree–Fock_orbitals_[binding_eV,kinetic_eV,electrons]": [[7.8, 19.6, 2, "moved to the ionisation energy"], [9.2, 37.6, 2], [10.7, 30.6, 2], [12.6, 34.1, 4], [13.7, 33.4, 2], [13.9, 27.5, 4], [14.5, 26.9, 6], [15.8, 31.3, 2], [16.1, 25.6, 2], [16.2, 28.8, 2], [16.6, 25.0, 4], [17.9, 24.3, 2], [20.1, 33.4, 2], [22.5, 37.2, 2], [25.3, 35.3, 6], [29.1, 34.0, 2], [32.0, 46.2, 2], [305.4, 436.0, 12], [422.8, 602.0, 2]], "BEB_cross_section_Å²": {"8 eV": 0.197, "10 eV": 1.04, "12 eV": 2.11, "15 eV": 4.2, "20 eV": 9.14, "30 eV": 16.3, "50 eV": 21.9, "70 eV": 22.9, "100 eV": 22.0, "200 eV": 17.1, "500 eV": 9.85, "1000 eV": 5.93}, "its_peak": {"eV": 70, "Å²": 22.9}, "BEB_rate_coefficient_for_Maxwellian_electrons_m³_per_s": {"kT = 2 eV": {"value": 1.2e-15, "with_the_methods'_highest_and_lowest_ionisation_energies": [1.2e-15, 1.4e-15]}, "kT = 3 eV": {"value": 7e-15, "with_the_methods'_highest_and_lowest_ionisation_energies": [7e-15, 7.6e-15]}, "kT = 5 eV": {"value": 3.7e-14, "with_the_methods'_highest_and_lowest_ionisation_energies": [3.7e-14, 3.8e-14]}, "kT = 10 eV": {"value": 1.7e-13, "with_the_methods'_highest_and_lowest_ionisation_energies": [1.7e-13, 1.7e-13]}}, "on_G₀W₀'s_levels": {"G₀W₀_levels_[binding_eV,kinetic_eV,electrons,make-up]": [[7.7, 21.8, 2, "40% Sn 5p, 32% C 2p"], [8.4, 37.6, 2, "66% N 2p"], [10.1, 32.7, 2, "26% C 2p, 24% N 2p"], [11.6, 34.7, 4, "74% C 2p, 23% H 1s"], [12.9, 33.9, 2, "55% C 2p, 33% H 1s"], [13.1, 27.8, 4, "48% C 2p, 34% H 1s"], [13.6, 27.2, 6, "58% C 2p, 36% H 1s"], [14.6, 31.0, 2, "59% C 2p, 23% H 1s"], [14.9, 26.1, 2, "67% C 2p, 28% H 1s"], [15.1, 30.6, 2, "53% C 2p, 24% H 1s"], [15.3, 25.5, 4, "57% C 2p, 25% H 1s"], [16.4, 25.1, 2, "45% C 2p"], [17.8, 33.5, 2, "40% C 2p, 28% C 2s"], [20.0, 37.8, 2, "29% H 1s, 22% C 2s"], [22.1, 35.4, 4, "48% C 2s, 34% H 1s"], [22.7, 37.8, 2, "48% C 2s, 32% H 1s"], [24.9, 34.6, 2, "64% C 2s, 20% H 1s"], [27.1, 46.9, 2, "43% N 2s, 26% C 2s"], [279.5, 435.5, 12, "99% C 1s", "DFT's"], [391.8, 601.4, 2, "100% N 1s", "DFT's"]], "BEB_cross_section_Å²": {"8 eV": 0.106, "10 eV": 1.05, "12 eV": 2.3, "15 eV": 5.05, "20 eV": 10.9, "30 eV": 18.9, "50 eV": 24.8, "70 eV": 25.6, "100 eV": 24.4, "200 eV": 18.8, "500 eV": 10.8, "1000 eV": 6.48}, "its_peak": {"eV": 68, "Å²": 25.6}, "BEB_rate_coefficient_for_Maxwellian_electrons_m³_per_s": {"kT = 2 eV": 1.3e-15, "kT = 3 eV": 8e-15, "kT = 5 eV": 4.3e-14, "kT = 10 eV": 2e-13}, "agreement": "Its first level, at 7.66 eV, is 3% above ωB97M-V's vertical ionisation energy. Its peak is 12% above that on Hartree–Fock's levels, and its rate at kT = 3 eV is 14% above theirs."}, "in_ωB97M-V": {"dipole_moment_D": 0.66, "mean_polarisability_Å³": 20.2}, "atoms_in_ωB97X-D3(BJ)_Å": "Sn 0.000 0.000 0.000; C 1.714 -0.627 -2.367; C 0.259 -0.162 -2.198; C -0.671 -1.219 -2.805; C 0.089 1.194 -2.892; H 1.897 -1.599 -1.877; H 1.968 -0.745 -3.437; H 2.431 0.095 -1.938; H -1.734 -0.941 -2.739; H -0.438 -1.375 -3.877; H -0.556 -2.198 -2.307; H 0.348 1.119 -3.966; H 0.754 1.961 -2.456; H -0.940 1.580 -2.829; C -2.923 0.884 -0.826; N -1.923 0.607 0.185; C -2.453 0.818 1.522; H -3.808 0.229 -0.707; H -2.522 0.726 -1.834; H -3.281 1.930 -0.763; H -1.685 0.604 2.282; H -3.321 0.160 1.723; H -2.791 1.862 1.665", "run_times": ["ωB97X-D3(BJ) relaxations of a neutral species, with its vibrations, and its single points in four functionals and with spin–orbit coupling, and its ions at that structure, its Hartree–Fock orbitals and its dipole in small fields, in PySCF (23 atoms): 1,918 s on 8 vCPUs (AMD EPYC).", "ωB97X-D3(BJ) single points of a neutral and its cation, with the neutral's Hartree–Fock orbitals and G0W0 levels, in PySCF (23 atoms): 186 s on 8 vCPUs (AMD EPYC)."]}